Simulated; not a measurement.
{"fragment": "N2H4", "formula": "H4N2", "covered_by": "tmm*, 3 in the cell, or 2.2 a nm²", "abbreviations": {"tmm": "trimethylenemethane, C4H6"}, "face": "Ru(10-15)", "about": "Part of a network of reactions for the thermal atomic layer deposition of Ru on itself. The slab was cut from the crystal at rev-vdW-DF2's lattice (a = 2.711, c = 4.276 Å), and is 7.2 Å thick, with its lowest 50% of atoms held. It has narrow (0001) terraces, between steps of both close-packed sorts. In rev-vdW-DF2's tests of this slab with Cl, CO and an adatom, a finer k-mesh than the energies' moved an energy of adsorption by up to 0.01 eV (0.6%), a wider cell (where the site was the same) by 0.01 eV (0.6%), and more held layers by 0.13 eV (7.0%), where the percentages are of those energies' mean size.", "method": "Plane-wave PAW DFT in our DFT code. rev-vdW-DF2 made the structures and vibrations, from starts that learned potentials proposed, and r²SCAN+rVV10, optB88-vdW and RPBE are single points on those structures. optB88-vdW is close kin to rev-vdW-DF2, so their agreement shows little. RPBE has no dispersion, so it binds large fragments too weakly, to the slab and to each other. A star marks what is adsorbed. Energies are electronic, with no zero-point energy unless they say so. PET-MAD ran with D3 dispersion. The slab is Ru80, with its lowest 40 atoms held, in a cell of 1.35 nm² by 22.5 Å, with a dipole correction. Its k-mesh is 2×2 shifted for structures and 3×3 for energies, which are extrapolated from a Gaussian smearing of 0.2 eV. Each energy had a search for lower electronic states. rev-vdW-DF2's also tested for a magnet, and the other methods have spin only where it found one. In a bond or a structure the slab's atoms are marked (s) and the layer's (l), and z is from the slab's highest atom under the layer alone. Atoms count as bonded within 1.22 times the sum of their covalent radii plus 0.1 Å, and hollows of different stacking aren't told apart. Wavenumbers are with the slab held still, so by the reduced mass the stretch of a bond to one of its atoms is too low, by up to about half where that atom is much the lighter. The layer is held still too, so the stretch of a heavy atom's bond to one of its light atoms can be several times too low. The layer's copies are spectators, and whatever the equation names is added to them. Every structure has that same count, which stay whole on the slab but are arranged anew, and its energy is taken against the layer alone, as its own search arranged it, which needn't be the lowest way. What is added can squeeze the spectators into the rest of a small cell, which can cost more than on a wide face at this coverage. Only a metal atom that is added, bare or in a complex, may bond to spectators, and not if one of its ligands is their like. Any other bond to one counts as another species, and so as another step. Whether such a layer would form, or last at a process's temperature, isn't tested here.", "the_layer_alone_in_rev-vdW-DF2": {"copies_by_their_bonds": {"C to 1 Ru (×4)": 2, "C to 1 Ru (×3)": 1}}, "known_errors": ["Against 9 binding energies of H, O and small molecules on Ru, Rh and Ir, derived from measurements, the mean absolute error was 0.33 eV (29% of the mean size) in rev-vdW-DF2, 0.49 (43%) in r²SCAN+rVV10, 0.33 (29%) in optB88-vdW and 0.29 (25%) in RPBE. In rev-vdW-DF2, all of them were too strong. RPBE's error is mostly that of NH₃ and two alkanes, which it binds too weakly or not at all. In rev-vdW-DF2, 7 differences between them of over 0.2 eV (0.61 on average) were 25% off, and 100% had the right sign. So rev-vdW-DF2 missed our pass mark (0.2 eV and 25%, with differences under 50% off and 85% right in sign). Trends between faces are barely tested. No measured case had a halogen, a precursor or a large ligand, or was on Mo or a compound.", "That check is of clean faces. Among spectators only two values were checked, water's binding among O on Ru and CO's barrier to burning among O on Rh (with 0.44 of a layer, against the measured 0.5), and the mean absolute error was 0.18 eV (20% of the mean size) in rev-vdW-DF2, 0.33 (37%) in r²SCAN+rVV10, 0.18 (21%) in optB88-vdW and 0.27 (30%) in RPBE. These are too few for a pass.", "A lower arrangement may exist. A fragment that is no step's reactant has seldom had such a start.", "Of 161 random states and tops on covered faces, a search twice as long from another seed found one lower by over 0.1 eV for 29 (18%), by 1.12 eV at most, and only a higher one for 25. It found one for 1 of the 2 that had none.", "In 14 random cases with no spin in the narrower cells, VASP's r²SCAN+rVV10 gave the saddles' heights over their two ends within 0.008 eV of this program's on average (1.0% of their mean size), and 0.04 eV at worst."], "search": "The learned potential PET-MAD relaxed 64 starts, and then 32 changes to the lowest. Another learned potential relaxed the lowest again. DFT relaxed 4 of the proposed structures.", "reaction": "N2H4(g) → N2H4*", "its_energy_eV": {"covered": {"rev-vdW-DF2": -1.81, "r²SCAN+rVV10": -1.96, "optB88-vdW": -1.82, "RPBE": -0.96, "range": "1.00 eV, 61% of their mean size (0.15 eV without RPBE)", "signs": "agree"}, "clean": {"rev-vdW-DF2": -2.04, "r²SCAN+rVV10": -2.25, "optB88-vdW": -2.0, "RPBE": -1.19}}, "rise_from_the_clean_face_eV": {"rev-vdW-DF2": 0.24, "r²SCAN+rVV10": 0.28, "optB88-vdW": 0.18, "RPBE": 0.23, "range": "0.10 eV, 43% of their mean size (0.10 eV without RPBE)", "signs": "agree"}, "in_rev-vdW-DF2": {"bonded": "N to 1 Ru (×2)", "bonded_on_the_clean_face": "N to 1 Ru (×2)", "bonds_to_the_slab_Å": {"N1–Ru(s)": [2.2], "N4–Ru(s)": [2.21]}, "own_bonds_Å": {"N1–H2": 1.03, "N1–H3": 1.02, "N1–N4": 1.46, "N4–H5": 1.04, "N4–H6": 1.03}, "bader_charge_e": 0.15, "bader_charges_e": {"N1": -0.69, "H2": 0.38, "H3": 0.39, "N4": -0.7, "H5": 0.4, "H6": 0.37}, "work_function_eV": {"the_layer_alone": 4.23, "with_it": 3.62}, "wavenumbers_cm-1": "61 153 154 306 364 489 541 885 1031 1063 1158 1324 1527 1550 3028 3278 3295 3408", "to_the_nearest_spectators_Å": ["H5–H(l) 2.82", "N1–C(l) 3.64", "H2–H(l) 3.68"], "structure_Å": "N1 0.00 0.00 1.77; H2 -0.76 -0.63 2.05; H3 0.72 0.03 2.50; N4 -0.50 1.36 1.56; H5 -1.40 1.27 1.06; H6 -0.65 1.85 2.45; Ru(s) 0.95 -0.49 -0.16; Ru(s) 0.66 2.17 -0.14; H(l) -3.93 0.48 2.04; C(l) 1.60 -3.26 1.93; H(l) -1.91 -4.09 1.54"}, "run_times": ["a search for a fragment's layers with the learned potential PET-MAD (160 atoms): 4,257 s on 16 vCPUs (AMD EPYC).", "anneals by molecular dynamics, and relaxations with a learned potential, and not DFT (110 atoms): 30 s on one shared H100.", "relaxations with a learned potential, and not DFT, 2 runs (110 to 116 atoms): 2 s each on one shared H100.", "rev-vdW-DF2 relaxation of a slab in our DFT code, 9 runs (110 to 116 atoms): 131 to 416 s each on 16 vCPUs (AMD EPYC, Intel Xeon).", "rev-vdW-DF2 single point on a slab in our DFT code, with a search for lower electronic states, 6 runs (110 to 116 atoms): 73 to 1,518 s each on 16 vCPUs (AMD EPYC, Intel Xeon).", "a search for a fragment's poses with the learned potential PET-MAD (86 atoms): 300 s on 16 vCPUs (Intel Xeon).", "a search for a fragment's poses among spectators with the learned potential PET-MAD (116 atoms): 675 s on 16 vCPUs (Intel Xeon).", "r²SCAN+rVV10 single point on a slab in our DFT code, with a search for lower electronic states, 3 runs (110 to 116 atoms): 245 to 671 s each on 16 vCPUs (AMD EPYC, Intel Xeon).", "optB88-vdW single point on a slab in our DFT code, with a search for lower electronic states, 3 runs (110 to 116 atoms): 73 to 132 s each on 16 vCPUs (AMD EPYC, Intel Xeon).", "RPBE single point on a slab in our DFT code, with a search for lower electronic states, 3 runs (110 to 116 atoms): 54 to 63 s each on 16 vCPUs (AMD EPYC, Intel Xeon).", "rev-vdW-DF2 force constants of an adsorbate by finite differences in our DFT code (116 atoms): 815 s on 16 vCPUs (AMD EPYC)."]}